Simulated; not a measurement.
{"formula": "PbTe", "space_group": "Cmcm", "property": "Bader charges", "method": {"name": "r²SCAN+rVV10, with Bader's analysis of the density", "program": "our DFT code", "known_error": "In our tests on over 100 crystals, our DFT code's and VASP's mean charges of an element differed by 0.01 e in the median, and by about 0.3 e at most, in perchlorates, where our DFT code's match a calculation with all the electrons."}, "notes": ["A Bader charge is not an oxidation state: in a salt it's usually smaller, and in an alloy it also counts how the atoms share the space.", "Our own script averages the atoms' charges, and gives any maximum of the density on a bond between two like atoms of a non-metal or metalloid to those atoms.", "The values leave out spin–orbit coupling.", "The remaining notes are on the crystal's structure and ground state.", "The ground state's two gaps alone don't show whether spin–orbit coupling has inverted the bands.", "Without spin–orbit coupling, the gap in r²SCAN+rVV10 of a compound of Pb, Bi or Po can be far wider than the real one, as it is in PbTe and Bi₂Te₃.", "With spin–orbit coupling a gap in r²SCAN+rVV10 is usually too narrow, unless the bands are inverted, so it needn't be nearer the real one than the gap without."], "structure": {"cell": {"a": 4.529, "b": 12.696, "c": 4.702}, "sites": [["Pb", "4c", 0, 0.1312, 0.25], ["Te", "4c", 0, 0.3682, 0.25]], "relaxed_in": "r²SCAN+rVV10", "starting_structure": "a calculated one from the Alexandria database"}, "values": {"mean_charges_e": {"Pb": 0.73, "Te": -0.73}, "mean_basin_volumes_Å3": {"Pb": 28.2, "Te": 39.4}}, "ground_state": {"method": "r²SCAN+rVV10", "program": "our DFT code", "energy_above_hull_meV_per_atom": 49, "magnetic_order": "none"}, "notes_on_the_results": {"notes": ["The remaining notes are on the crystal's structure and ground state.", "The crystal lies 49 meV per atom above another structure of this formula, a measured one (COD 9011358) in space group Fm-3m."]}, "run_times": {"this_property": ["Our DFT code, r²SCAN+rVV10 single point with Bader charges (4 atoms, 270 k-points): 12 s on 4 vCPUs (AMD EPYC)."]}}